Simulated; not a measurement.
{"material": "amorphous Hf₅₄Mg₃₁Al₁₅ oxynitride with 35% N", "family": "amorphous high-κ oxides", "design": {"base": "Hf", "second": "Al", "second_percent": 15, "third": "Mg", "third_percent": 31, "fourth": null, "fourth_percent": 0, "nitrogen": 35}, "nominal_atomic_percent": {"Al": 6.32, "Hf": 22.74, "Mg": 13.06, "N": 20.26, "O": 37.63}, "method": "One cell of this glass, which learned potentials quenched from the melt and DFT then relaxed. One cell's values scatter about the glass's. Springs kept the hot anions from pairing. So fast a quench leaves more disorder than a real glass has, and the composition may really crystallise or unmix. VASP then calculated the cells in r²SCAN+rVV10 at one k-point, without spin. A cell counts as relaxed if no force is over 0.15 eV/Å. A learned potential proposes how the ions follow a strain or a field, and directions in which it slides are pinned. That can leave one cell's modulus a fifth too high. The moduli are Voigt's averages, an upper bound. Neighbours are counted within 1.32 times the cation's usual distance to its three nearest anions, and their means are over the cations. The mean bond length averages each kind of bond's median. The formation energy is from the elements' crystals and molecules, whose runs had their own cutoff and k-meshes, with no correction. The electrons' responses are plain r²SCAN's. The spectrum is of independent electrons on a finer mesh, with the empty bands raised by HSE06's shift. Tauc's line is fitted where α is 30,000 to 200,000 per cm, and no gap is given where it ends well below the cells' lowest transitions. The index is at 633 nm, from ε∞ in a finite field, with that spectrum's dispersion.", "check_against_measurements": {"summary": "Against measurements on dense films and bulk glasses of oxides and oxynitrides, this method's mean error, and its root-mean-square error in a change, were: density 1% low and 5% (45 cases); Young's modulus 18% low and 21% (29 cases); index 1% high and 3% (34 cases); dielectric constant κ 3% low and 37% (76 cases); Tauc gap 13% low and 23% (31 cases, and 1 with no value). Over amorphous materials of all sorts, they were 1% high and 2% for 50 bond lengths, and 1% high and 13% for 53 coordination numbers. No formation energy or thermal conductivity was compared.", "properties": {"density": {"bar": "met", "least_change_taken_as_resolved": "12%"}, "Young's modulus": {"bar": "missed, with an error in a change of 21% (23% among films), against a bar of 11% and 64% for predicting no change", "least_change_taken_as_resolved": "26%"}, "refractive index": {"bar": "missed, with an error in a change of 4.1% among films, against a bar of 3.5% and 19% for predicting no change", "least_change_taken_as_resolved": "7%"}, "dielectric constant κ": {"bar": "missed, with an error in a change of 37% (45% among films), against a bar of 15% and 90% for predicting no change", "least_change_taken_as_resolved": "57%"}, "Tauc gap": {"bar": "missed, with an error in a change of 23%, against a bar of 9% and 39% for predicting no change", "least_change_taken_as_resolved": "26%"}, "mean bond length": {"bar": "missed, with an error in a change of 2.7% among films, against a bar of 2% and 22% for predicting no change", "least_change_taken_as_resolved": "4%"}, "mean coordination number": {"bar": "missed, with an error in a change of 13% (15% among films), against a bar of 10% and 69% for predicting no change", "least_change_taken_as_resolved": "17%"}}}, "atoms_in_the_cell": {"Al": 6, "Hf": 22, "Mg": 13, "N": 20, "O": 36}, "density_g_per_cm3": 7.252, "youngs_modulus_gpa": 147.296, "mean_coordination": 5.195, "mean_bond_length_angstrom": 2.061, "formation_energy_ev_per_atom": -2.683, "static_dielectric_constant": 16.538, "refractive_index": 2.137, "tauc_gap_ev": 3.959, "bulk_modulus_gpa": 126.453, "shear_modulus_gpa": 56.398, "electronic_dielectric_constant": 4.371, "hse06_gap_between_levels_at_gamma_ev": 4.13, "failures": [], "structure_from_the_learned_potential": {"cubic_cell_side_angstrom": 10.671, "positions_angstrom": {"Al": [[3.783, 4.796, 1.624], [4.341, 3.887, 8.373], [2.774, 1.759, 2.558], [8.241, 4.232, 4.932], [4.75, 0.033, 3.45], [0.36, 8.191, 5.445]], "Hf": [[7.048, 10.029, 5.948], [3.128, 1.504, 9.218], [3.478, 6.862, 9.674], [6.615, 2.182, 7.554], [3.595, 2.017, 5.8], [10.112, 0.579, 3.67], [8.424, 7.063, 3.137], [0.495, 7.44, 8.777], [8.644, 10.2, 8.666], [0.303, 1.464, 0.788], [9.774, 2.594, 6.919], [0.836, 0.02, 6.812], [1.167, 6.62, 1.457], [5.307, 7.463, 1.928], [7.628, 10.183, 1.614], [7.031, 1.727, 4.051], [5.608, 9.33, 9.144], [1.141, 4.064, 9.963], [8.266, 7.2, 6.643], [2.896, 9.491, 0.67], [8.169, 7.431, 10.352], [6.427, 4.176, 10.243]], "Mg": [[5.514, 4.697, 5.557], [5.559, 6.849, 7.451], [9.235, 4.69, 9.304], [6.631, 4.75, 2.578], [1.664, 4.513, 6.972], [5.223, 7.591, 4.717], [10.58, 5.735, 4.366], [8.972, 3.586, 1.793], [2.748, 5.553, 4.353], [2.738, 7.415, 6.721], [0.81, 3.178, 4.249], [0.037, 9.158, 0.873], [5.23, 1.904, 1.079]], "N": [[9.446, 7.368, 4.93], [4.553, 8.195, 0.187], [8.659, 5.095, 3.208], [6.207, 0.72, 2.414], [2.51, 3.683, 5.273], [1.004, 8.639, 7.177], [1.845, 7.894, 10.265], [6.482, 8.155, 6.079], [5.009, 3.2, 6.841], [5.609, 0.672, 5.179], [7.946, 2.488, 6.046], [9.626, 0.012, 1.682], [4.971, 2.667, 9.676], [10.049, 0.876, 8.086], [2.58, 0.97, 7.278], [7.306, 8.119, 1.527], [6.952, 7.798, 8.84], [0.96, 1.791, 2.693], [6.705, 0.117, 7.904], [10.163, 3.211, 0.172]], "O": [[3.847, 3.13, 2.102], [0.188, 5.849, 10.373], [2.067, 2.361, 0.033], [10.06, 4.187, 5.438], [7.381, 5.407, 6.109], [1.131, 5.221, 2.919], [8.819, 9.265, 6.936], [4.266, 6.28, 5.814], [4.754, 8.9, 3.28], [8.196, 10.511, 4.235], [5.01, 5.431, 8.869], [1.724, 8.528, 2.036], [9.383, 6.508, 8.257], [2.049, 6.151, 8.146], [7.963, 5.485, 10.574], [2.641, 3.563, 8.483], [9.7, 8.742, 9.817], [6.951, 3.243, 1.229], [0.074, 3.967, 8.151], [2.669, 5.26, 0.319], [1.49, 6.818, 5.208], [4.045, 10.535, 9.775], [4.165, 8.069, 8.124], [0.457, 9.85, 4.832], [3.325, 1.005, 4.063], [3.673, 6.195, 2.713], [8.928, 2.287, 3.384], [3.663, 0.444, 1.716], [6.362, 6.55, 3.489], [9.973, 7.4, 1.736], [6.464, 3.692, 4.165], [7.26, 10.217, 10.348], [7.701, 3.43, 8.77], [5.391, 5.375, 1.054], [0.143, 1.607, 5.51], [1.328, 10.558, 10.621]]}}, "structure_relaxed_by_dft": {"cubic_cell_side_angstrom": 10.64, "positions_angstrom": {"Al": [[3.765, 4.795, 1.627], [4.291, 3.799, 8.388], [2.768, 1.784, 2.542], [8.191, 4.215, 4.935], [4.733, 0.033, 3.429], [0.337, 8.161, 5.44]], "Hf": [[7.062, 10.001, 5.889], [2.952, 1.387, 9.244], [3.494, 6.828, 9.634], [6.581, 2.173, 7.573], [3.563, 1.997, 5.782], [10.108, 0.576, 3.635], [8.391, 7.048, 3.163], [0.504, 7.419, 8.784], [8.66, 10.183, 8.65], [0.329, 1.493, 0.743], [9.726, 2.616, 6.907], [0.808, 0.016, 6.775], [1.242, 6.637, 1.507], [5.316, 7.444, 1.898], [7.631, 10.145, 1.63], [7.002, 1.734, 3.993], [5.61, 9.306, 9.033], [1.15, 4.101, 9.946], [8.218, 7.178, 6.688], [2.953, 9.475, 0.628], [8.153, 7.396, 10.283], [6.393, 4.142, 10.225]], "Mg": [[5.47, 4.658, 5.551], [5.52, 6.776, 7.408], [9.206, 4.663, 9.331], [6.617, 4.738, 2.568], [1.65, 4.476, 6.969], [5.177, 7.576, 4.694], [10.527, 5.715, 4.346], [8.954, 3.591, 1.804], [2.726, 5.532, 4.339], [2.716, 7.388, 6.702], [0.791, 3.18, 4.216], [0.057, 9.098, 0.894], [5.191, 1.875, 1.038]], "N": [[9.391, 7.334, 4.969], [4.569, 8.178, 0.148], [8.627, 5.081, 3.225], [6.179, 0.709, 2.372], [2.489, 3.661, 5.268], [0.984, 8.601, 7.163], [1.86, 7.892, 10.256], [6.447, 8.149, 6.062], [4.972, 3.163, 6.83], [5.598, 0.648, 5.128], [7.893, 2.479, 6.03], [9.643, 0.027, 1.612], [4.979, 2.637, 9.668], [10.045, 0.905, 8.087], [2.561, 0.927, 7.259], [7.315, 8.08, 1.533], [6.935, 7.713, 8.764], [0.951, 1.792, 2.675], [6.734, 0.103, 7.863], [10.117, 3.214, 0.155]], "O": [[3.869, 3.15, 2.151], [0.192, 5.868, 10.399], [2.084, 2.473, 0.129], [10.021, 4.172, 5.433], [7.323, 5.4, 6.118], [1.124, 5.165, 2.921], [8.817, 9.248, 6.91], [4.235, 6.246, 5.783], [4.723, 8.874, 3.247], [8.174, 10.439, 4.115], [4.952, 5.378, 8.84], [1.737, 8.606, 2.023], [9.333, 6.499, 8.313], [2.042, 6.11, 8.137], [7.93, 5.466, 10.588], [2.588, 3.48, 8.477], [9.708, 8.727, 9.8], [6.939, 3.233, 1.251], [0.053, 3.985, 8.133], [2.673, 5.268, 0.319], [1.47, 6.796, 5.182], [4.13, 10.528, 9.719], [4.143, 8.031, 8.069], [0.438, 9.809, 4.806], [3.3, 0.987, 4.039], [3.573, 6.232, 2.663], [8.907, 2.282, 3.385], [3.645, 0.488, 1.669], [6.315, 6.52, 3.481], [10.005, 7.388, 1.848], [6.429, 3.684, 4.159], [7.278, 10.095, 10.305], [7.686, 3.433, 8.743], [5.368, 5.381, 1.061], [0.12, 1.599, 5.491], [1.513, 0.05, 10.368]]}}, "run_times": ["melt and quench on the learned potential PET-MAD-S 1.6 (with VASP's single points, to correct its pressure), 6 runs (97 to 102 atoms): 7,623 to 10,563 s each on 4 vCPUs (AMD EPYC).", "r²SCAN+rVV10 relaxation in VASP, 6 runs (97 to 102 atoms): 304 to 1,082 s each on 16 vCPUs (AMD EPYC, Intel Xeon).", "r²SCAN response to a field in VASP, 4 runs (97 to 102 atoms): 780 to 1,699 s each on 16 vCPUs (AMD EPYC, Intel Xeon).", "r²SCAN+rVV10 force constants in VASP, 4 runs (97 to 102 atoms): 449 to 2,287 s each on 16 vCPUs (AMD EPYC, Intel Xeon).", "r²SCAN+rVV10 elastic constants in VASP, 6 runs (97 to 102 atoms): 801 to 1,106 s each on 16 vCPUs (AMD EPYC, Intel Xeon).", "HSE06 levels in VASP, 4 runs (97 to 102 atoms): 167 to 271 s each on 16 vCPUs (AMD EPYC, Intel Xeon).", "r²SCAN optical spectrum in VASP, 4 runs (97 to 102 atoms): 353 to 577 s each on 16 vCPUs (AMD EPYC, Intel Xeon)."]}